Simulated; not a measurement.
{"pair": "Fe–Cd", "atomic_numbers": [26, 48], "series": ["Short-range repulsion between Fe and another atom", "Short-range repulsion between Cd and another atom"], "about": "The energy of two neutral atoms as they're pushed together, over that of the separate atoms in the same method. It sets how an ion scatters and slows in plasma etching, sputtering and implantation. Each value is that of the lowest electronic state found with the nuclei at rest. A real collision can be too fast to stay in that state, and can eject electrons, and in a solid the neighbours change the last few eV.", "method": "All-electron calculations in PySCF, spin-unrestricted, with scalar relativity (spin-free X2C), Gaussian nuclei, density fitting and no spin–orbit coupling. The basis is Dyall's uncontracted all-electron triple-zeta one, to which we added even-tempered diffuse functions, and d and f functions in its gaps. It has no counterpoise correction. Of the functionals, r²SCAN is the main one, and only ωB97M-V has a term for dispersion.", "search": "At each distance r²SCAN searched the spins and the numbers of filled σ, π, δ and φ orbitals, in the like double-zeta basis, with real orbitals and the symmetry C2v. It moved one electron at a time, tried the neighbouring distances' configurations and orbitals, and tried opposite spins on the two atoms. The other methods ranked up to twelve of its configurations within 2 eV of its lowest, in that basis. Its own lowest few and each of theirs were then run in the triple-zeta basis, where each method gives its lowest. They all start from r²SCAN's orbitals, so they can miss a state that it puts higher or lacks, as where Hartree–Fock would part the two spins further, or slide into another of the same symmetry. No solution's stability was tested, so one may be a saddle point, and too high. For each free atom, up to eight within 2 eV were run in every method. A d-block atom was also run from every high-spin filling of its s and d orbitals, and of their hybrids. Under about 100 eV, Hartree–Fock then made a like search of its own for the pair, and gives the lower of its two results. MP2 and CCSD(T) weren't run on that search's states.", "correlated_methods": "CCSD(T) is unrestricted MP2 in the triple-zeta basis, plus the difference between CCSD(T) and MP2 in the double-zeta one, without its highest empty orbitals. For the pair it's the lowest over the configurations that are lowest in r²SCAN, ωB97M-V or MP2. A run with an amplitude over 0.6 has broken down, and isn't counted, for the pair or for an atom. CCSD(T) also needs the same Hartree–Fock determinant in both bases. So under 100 eV it isn't given where a jump in the difference between their MP2 correlation energies suggests otherwise, as at about 0.2% of points. MP2 and CCSD(T) correlate the outer 36 of the 74 electrons, and are given only at distances where a gap still lies between those and the rest. In MP2 tests of four heavy pairs that freeze shallow shells, that raised the repulsion by up to 4% at 20 to 110 eV, and by up to 16% at a few eV.", "formulas": "ZBL, Kr–C and Molière aren't calculations of this pair. They're the general screened Coulomb formulas that simulators of sputtering and implantation use, with the last two on Firsov's screening length, as in SDTrimSP's manual (Mutzke et al., report IPP 2019-02).", "numerical_checks": "A sample of 89 pairs was searched again, about twice as widely. Atoms with open d shells are the hardest to search, and there is one such atom in 39 of those pairs, and two in 14. Of the sample's 1845 distances, the second search was over 0.05 eV lower at 5 (at worst by 0.08 eV, for Mg–La at 2.2 Å, or 4% of its energy of 2.11 eV), and the first at 4 (at worst by 0.12 eV, for Br–Zr at 2 Å, or 7.1% of its energy of -1.67 eV). At 24 test geometries of 12 pairs, a much finer grid, exact integrals on the same density, and dropping fewer nearly dependent functions each moved r²SCAN's repulsion by at most 0.004 eV, and at most 0.7%.", "lab_check": "This sort of pair hasn't been checked against measurements, which we have only for pairs of noble gases. Pairs of noble gases missed our check against 26 curves of 14 pairs, which were fitted to the scattering of fast beams between 1954 and 1974, and mostly come from one review (Leonas, Sov. Phys. Usp. 15, 266 (1973)). At the middles of those curves, from 0.4 to 78 eV, r²SCAN's closest approach is off by a mean 5.4% (the mark was 5%, the signed mean is +3.7% and the worst 13%), CCSD(T)'s by 5.4% and the ZBL formula's by 9.7%. In its changes between pairs, of a mean 0.61 Å, r²SCAN is off by 21% (the mark was a third), with the right sign in 219 of the 222 over 0.1 Å.", "doubts": ["Some of these results are doubtful; see the notes after them."], "free_atoms_in_r²SCAN": {"Fe": {"spin": 4, "highest_filled_level_eV": -4.53}, "Cd": {"spin": 0, "highest_filled_level_eV": -5.84}}, "energies_eV": [{"distance_Å": 0.3, "r²SCAN": 7984.0, "LDA": 7964.2, "PBE0": 7979.4, "ωB97M-V": 7983.9, "Hartree–Fock": 7991.9, "MP2": 7987.8, "CCSD(T)": 7988.8, "ZBL": 8085.5, "Kr–C": 7862.4, "Molière": 8231.7}, {"distance_Å": 0.35, "r²SCAN": 5370.2, "LDA": 5353.7, "PBE0": 5366.8, "ωB97M-V": 5370.3, "Hartree–Fock": 5376.8, "MP2": 5373.2, "CCSD(T)": 5373.9, "ZBL": 5447.5, "Kr–C": 5307.4, "Molière": 5796.8}, {"distance_Å": 0.4, "r²SCAN": 3740.3, "LDA": 3726.0, "PBE0": 3737.4, "ωB97M-V": 3740.5, "Hartree–Fock": 3746.1, "MP2": 3743.2, "CCSD(T)": 3743.6, "ZBL": 3796.8, "Kr–C": 3697.0, "Molière": 4212.7}, {"distance_Å": 0.45, "r²SCAN": 2693.4, "LDA": 2681.1, "PBE0": 2691.4, "ωB97M-V": 2694.3, "Hartree–Fock": 2700.0, "MP2": 2697.2, "CCSD(T)": 2697.4, "ZBL": 2719.3, "Kr–C": 2641.1, "Molière": 3131.4}, {"distance_Å": 0.5, "r²SCAN": 1980.8, "LDA": 1970.6, "PBE0": 1979.7, "ωB97M-V": 1982.3, "Hartree–Fock": 1988.7, "MP2": 1984.0, "CCSD(T)": 1985.0, "ZBL": 1991.3, "Kr–C": 1926.8, "Molière": 2366.6}, {"distance_Å": 0.6, "r²SCAN": 1051.6, "LDA": 1044.2, "PBE0": 1050.7, "ωB97M-V": 1052.7, "Hartree–Fock": 1056.4, "MP2": 1052.9, "CCSD(T)": 1053.8, "ZBL": 1124.9, "Kr–C": 1078.7, "Molière": 1400.2}, {"distance_Å": 0.7, "r²SCAN": 586.0, "LDA": 580.4, "PBE0": 585.6, "ωB97M-V": 587.2, "Hartree–Fock": 591.1, "MP2": 586.4, "CCSD(T)": 587.8, "ZBL": 669.6, "Kr–C": 636.4, "Molière": 855.5}, {"distance_Å": 0.8, "r²SCAN": 348.9, "LDA": 344.4, "PBE0": 348.9, "ωB97M-V": 350.2, "Hartree–Fock": 354.5, "MP2": 348.7, "CCSD(T)": 350.5, "ZBL": 414.4, "Kr–C": 390.3, "Molière": 534.4}, {"distance_Å": 0.9, "r²SCAN": 219.3, "LDA": 215.3, "PBE0": 219.6, "ωB97M-V": 220.6, "Hartree–Fock": 225.6, "MP2": 218.7, "CCSD(T)": 220.9, "ZBL": 264.3, "Kr–C": 246.5, "Molière": 339.3}, {"distance_Å": 1.0, "r²SCAN": 142.2, "LDA": 138.9, "PBE0": 142.8, "ωB97M-V": 143.7, "Hartree–Fock": 148.4, "MP2": 141.6, "CCSD(T)": 143.8, "ZBL": 172.8, "Kr–C": 159.1, "Molière": 218.2}, {"distance_Å": 1.1, "r²SCAN": 93.03, "LDA": 90.25, "PBE0": 93.68, "ωB97M-V": 94.51, "Hartree–Fock": 99.41, "MP2": 92.57, "CCSD(T)": 94.64, "ZBL": 115.5, "Kr–C": 104.4, "Molière": 141.7}, {"distance_Å": 1.2, "r²SCAN": 61.49, "LDA": 58.8, "PBE0": 62.25, "ωB97M-V": 62.95, "Hartree–Fock": 67.78, "MP2": 60.05, "CCSD(T)": 63.01, "ZBL": 78.61, "Kr–C": 69.44, "Molière": 92.82}, {"distance_Å": 1.3, "r²SCAN": 40.98, "LDA": 38.29, "PBE0": 41.94, "ωB97M-V": 42.48, "Hartree–Fock": 46.14, "MP2": 39.65, "CCSD(T)": 42.54, "ZBL": 54.45, "Kr–C": 46.64, "Molière": 61.22}, {"distance_Å": 1.4, "r²SCAN": 27.25, "LDA": 25.14, "PBE0": 28.3, "ωB97M-V": 28.75, "Hartree–Fock": 31.34, "MP2": 26.2, "CCSD(T)": 28.78, "ZBL": 38.31, "Kr–C": 31.58, "Molière": 40.62}, {"distance_Å": 1.5, "r²SCAN": 17.96, "LDA": 16.16, "PBE0": 18.77, "ωB97M-V": 19.24, "Hartree–Fock": 21.7, "MP2": 16.94, "CCSD(T)": 19.25, "ZBL": 27.34, "Kr–C": 21.52, "Molière": 27.09}, {"distance_Å": 1.6, "r²SCAN": 11.73, "LDA": 10.34, "PBE0": 12.48, "ωB97M-V": 12.94, "Hartree–Fock": 15.31, "MP2": 12.04, "CCSD(T)": 12.97, "ZBL": 19.78, "Kr–C": 14.75, "Molière": 18.15}, {"distance_Å": 1.8, "r²SCAN": 4.646, "LDA": 3.825, "PBE0": 5.326, "ωB97M-V": 5.813, "Hartree–Fock": 7.72, "MP2": 4.86, "CCSD(T)": 5.774, "ZBL": 10.71, "Kr–C": 7.016, "Molière": 8.235}, {"distance_Å": 2.0, "r²SCAN": 1.515, "LDA": 0.89, "PBE0": 2.132, "ωB97M-V": 2.586, "Hartree–Fock": 4.116, "MP2": 1.753, "CCSD(T)": 2.602, "ZBL": 6.037, "Kr–C": 3.383, "Molière": 3.784}, {"distance_Å": 2.2, "r²SCAN": 0.232, "LDA": -0.262, "PBE0": 0.782, "ωB97M-V": 1.138, "Hartree–Fock": 2.379, "MP2": 0.503, "CCSD(T)": 1.28, "ZBL": 3.51, "Kr–C": 1.649, "Molière": 1.756}, {"distance_Å": 2.4, "r²SCAN": -0.2, "LDA": -0.607, "PBE0": 0.251, "ωB97M-V": 0.518, "Hartree–Fock": 1.43, "MP2": 0.1, "CCSD(T)": 0.808, "ZBL": 2.091, "Kr–C": 0.811, "Molière": 0.822}, {"distance_Å": 2.6, "r²SCAN": -0.325, "LDA": -0.686, "PBE0": 0.066, "ωB97M-V": 0.241, "Hartree–Fock": 0.82, "MP2": -0.035, "ZBL": 1.269, "Kr–C": 0.401, "Molière": 0.387}], "closest_approach": {"about": "The turning point of a head-on collision with that energy in the centre-of-mass frame, by interpolating each method's energies.", "values": [{"energy_eV": 1, "distance_Å": {"r²SCAN": 2.059, "LDA": 1.988, "PBE0": 2.153, "ωB97M-V": 2.232, "Hartree–Fock": 2.531, "MP2": 2.094, "CCSD(T)": 2.285, "ZBL": 2.698, "Kr–C": 2.341, "Molière": 2.348}, "formulas'_errors_in_%_of_r²SCAN's_distance": {"ZBL": 31.0, "Kr–C": 13.7, "Molière": 14.1}, "of_the_methods_but_Hartree–Fock": {"spread_in_%_of_r²SCAN's_distance": 14.5, "against_ZBL": "all stop the atoms closer together"}}, {"energy_eV": 3, "distance_Å": {"r²SCAN": 1.884, "LDA": 1.841, "PBE0": 1.927, "ωB97M-V": 1.963, "Hartree–Fock": 2.113, "MP2": 1.898, "CCSD(T)": 1.963, "ZBL": 2.26, "Kr–C": 2.033, "Molière": 2.06}, "formulas'_errors_in_%_of_r²SCAN's_distance": {"ZBL": 19.9, "Kr–C": 7.9, "Molière": 9.4}, "of_the_methods_but_Hartree–Fock": {"spread_in_%_of_r²SCAN's_distance": 6.5, "against_ZBL": "all stop the atoms closer together"}}, {"energy_eV": 10, "distance_Å": {"r²SCAN": 1.636, "LDA": 1.607, "PBE0": 1.653, "ωB97M-V": 1.664, "Hartree–Fock": 1.723, "MP2": 1.645, "CCSD(T)": 1.664, "ZBL": 1.823, "Kr–C": 1.704, "Molière": 1.751}, "formulas'_errors_in_%_of_r²SCAN's_distance": {"ZBL": 11.5, "Kr–C": 4.2, "Molière": 7.0}, "of_the_methods_but_Hartree–Fock": {"spread_in_%_of_r²SCAN's_distance": 3.5, "against_ZBL": "all stop the atoms closer together"}}, {"energy_eV": 30, "distance_Å": {"r²SCAN": 1.377, "LDA": 1.358, "PBE0": 1.385, "ωB97M-V": 1.389, "Hartree–Fock": 1.412, "MP2": 1.368, "CCSD(T)": 1.39, "ZBL": 1.472, "Kr–C": 1.413, "Molière": 1.475}, "formulas'_errors_in_%_of_r²SCAN's_distance": {"ZBL": 6.9, "Kr–C": 2.7, "Molière": 7.1}, "of_the_methods_but_Hartree–Fock": {"spread_in_%_of_r²SCAN's_distance": 2.3, "against_ZBL": "all stop the atoms closer together"}}, {"energy_eV": 100, "distance_Å": {"r²SCAN": 1.083, "LDA": 1.076, "PBE0": 1.084, "ωB97M-V": 1.086, "Hartree–Fock": 1.098, "MP2": 1.082, "CCSD(T)": 1.087, "ZBL": 1.137, "Kr–C": 1.111, "Molière": 1.182}, "formulas'_errors_in_%_of_r²SCAN's_distance": {"ZBL": 5.0, "Kr–C": 2.6, "Molière": 9.2}, "of_the_methods_but_Hartree–Fock": {"spread_in_%_of_r²SCAN's_distance": 1.0, "against_ZBL": "all stop the atoms closer together"}}, {"energy_eV": 300, "distance_Å": {"r²SCAN": 0.832, "LDA": 0.828, "PBE0": 0.832, "ωB97M-V": 0.832, "Hartree–Fock": 0.836, "MP2": 0.831, "CCSD(T)": 0.833, "ZBL": 0.871, "Kr–C": 0.857, "Molière": 0.928}, "formulas'_errors_in_%_of_r²SCAN's_distance": {"ZBL": 4.8, "Kr–C": 3.0, "Molière": 11.6}, "of_the_methods_but_Hartree–Fock": {"spread_in_%_of_r²SCAN's_distance": 0.5, "against_ZBL": "all stop the atoms closer together"}}, {"energy_eV": 1000, "distance_Å": {"r²SCAN": 0.608, "LDA": 0.607, "PBE0": 0.608, "ωB97M-V": 0.609, "Hartree–Fock": 0.609, "MP2": 0.609, "CCSD(T)": 0.609, "ZBL": 0.622, "Kr–C": 0.614, "Molière": 0.668}, "formulas'_errors_in_%_of_r²SCAN's_distance": {"ZBL": 2.2, "Kr–C": 0.9, "Molière": 9.8}, "of_the_methods_but_Hartree–Fock": {"spread_in_%_of_r²SCAN's_distance": 0.3, "against_ZBL": "all stop the atoms closer together"}}, {"energy_eV": 3000, "distance_Å": {"r²SCAN": 0.4332, "LDA": 0.4325, "PBE0": 0.433, "ωB97M-V": 0.4332, "Hartree–Fock": 0.4335, "MP2": 0.4333, "CCSD(T)": 0.4334, "ZBL": 0.4349, "Kr–C": 0.4307, "Molière": 0.4575}, "formulas'_errors_in_%_of_r²SCAN's_distance": {"ZBL": 0.4, "Kr–C": -0.6, "Molière": 5.6}, "of_the_methods_but_Hartree–Fock": {"spread_in_%_of_r²SCAN's_distance": 0.2, "against_ZBL": "all stop the atoms closer together"}}]}, "momentum_transfer_cross_section": {"about": "The classical scattering integral of 1 − cos θ over the impact area, at that energy in the centre-of-mass frame, by our own quadrature. A calculated curve counts only where it's positive, so the pair's attraction is left out. The nuclear stopping is the energy that the moving atom loses to one at rest, integrated over the impact area, and so is that area times half its loss in a head-on collision. It's for the elements' mean masses, and leaves out electronic stopping.", "values": [{"energy_eV": 100, "area_Å²": {"r²SCAN": 4.3, "LDA": 4.23, "PBE0": 4.32, "ωB97M-V": 4.33, "MP2": 4.26, "ZBL": 4.75, "Kr–C": 4.5, "Molière": 5.03}, "formulas'_errors_in_%_of_r²SCAN's_area": {"ZBL": 10.2, "Kr–C": 4.5, "Molière": 16.7}, "nuclear_stopping": {"Fe on Cd": {"energy_in_the_laboratory_eV": 150, "eV_Å²": {"r²SCAN": 286.0, "ZBL": 315.0}}, "Cd on Fe": {"energy_in_the_laboratory_eV": 301, "eV_Å²": {"r²SCAN": 575.0, "ZBL": 634.0}}}}, {"energy_eV": 300, "area_Å²": {"r²SCAN": 2.62, "LDA": 2.6, "PBE0": 2.62, "ωB97M-V": 2.62, "MP2": 2.61, "ZBL": 2.86, "Kr–C": 2.76, "Molière": 3.2}, "formulas'_errors_in_%_of_r²SCAN's_area": {"ZBL": 9.2, "Kr–C": 5.4, "Molière": 22.1}, "nuclear_stopping": {"Fe on Cd": {"energy_in_the_laboratory_eV": 449, "eV_Å²": {"r²SCAN": 522.0, "ZBL": 569.0}}, "Cd on Fe": {"energy_in_the_laboratory_eV": 904, "eV_Å²": {"r²SCAN": 1050.0, "ZBL": 1150.0}}}}, {"energy_eV": 1000, "area_Å²": {"r²SCAN": 1.41, "LDA": 1.41, "PBE0": 1.41, "ωB97M-V": 1.41, "MP2": 1.41, "ZBL": 1.52, "Kr–C": 1.47, "Molière": 1.75}, "formulas'_errors_in_%_of_r²SCAN's_area": {"ZBL": 7.2, "Kr–C": 4.3, "Molière": 23.7}, "nuclear_stopping": {"Fe on Cd": {"energy_in_the_laboratory_eV": 1497, "eV_Å²": {"r²SCAN": 939.0, "ZBL": 1010.0}}, "Cd on Fe": {"energy_in_the_laboratory_eV": 3013, "eV_Å²": {"r²SCAN": 1890.0, "ZBL": 2030.0}}}}, {"energy_eV": 3000, "area_Å²": {"r²SCAN": 0.763, "LDA": 0.761, "PBE0": 0.763, "ωB97M-V": 0.763, "MP2": 0.764, "ZBL": 0.775, "Kr–C": 0.758, "Molière": 0.881}, "formulas'_errors_in_%_of_r²SCAN's_area": {"ZBL": 1.5, "Kr–C": -0.7, "Molière": 15.4}, "nuclear_stopping": {"Fe on Cd": {"energy_in_the_laboratory_eV": 4490, "eV_Å²": {"r²SCAN": 1520.0, "ZBL": 1540.0}}, "Cd on Fe": {"energy_in_the_laboratory_eV": 9039, "eV_Å²": {"r²SCAN": 3060.0, "ZBL": 3100.0}}}}]}, "electronic_states": {"about": "In r²SCAN. The screening is the energy as a share of the bare nuclei's repulsion. The spin is the excess of electrons with one spin over those with the other, or 2S. Where S² is well over S(S + 1), the determinant mixes several spin states, and its spin needn't be the true ground state's. Other methods' spins are given where their lowest configuration's differs. A dipole is positive if the second atom's end is. The next configuration's energy is over the lowest's, and is given only where one that was run lies within 1 eV. It has to differ in its numbers of σ, π, δ or φ electrons, or of doubly filled orbitals.", "values": [{"distance_Å": 0.3, "screening": 0.133, "electrons": "30 σ, 32 π, 12 δ", "spin": 0, "S²": 0.0, "highest_filled_level_eV": -5.88, "dipole_D": 1.59, "spin_in_other_methods": {"LDA": 2}, "next_configuration_eV": 0.13, "starts_tried": 5}, {"distance_Å": 0.35, "screening": 0.105, "electrons": "30 σ, 32 π, 12 δ", "spin": 0, "S²": 0.0, "highest_filled_level_eV": -6.0, "dipole_D": 2.13, "starts_tried": 6}, {"distance_Å": 0.4, "screening": 0.0833, "electrons": "30 σ, 32 π, 12 δ", "spin": 0, "S²": 0.0, "highest_filled_level_eV": -6.01, "dipole_D": 2.28, "starts_tried": 8}, {"distance_Å": 0.45, "screening": 0.0674, "electrons": "30 σ, 32 π, 12 δ", "spin": 0, "S²": 0.05, "highest_filled_level_eV": -5.47, "dipole_D": 2.19, "next_configuration_eV": 0.55, "starts_tried": 13}, {"distance_Å": 0.5, "screening": 0.0551, "electrons": "30 σ, 32 π, 12 δ", "spin": 0, "S²": 0.72, "highest_filled_level_eV": -5.84, "dipole_D": 0.87, "next_configuration_eV": 0.32, "starts_tried": 14}, {"distance_Å": 0.6, "screening": 0.0351, "electrons": "30 σ, 32 π, 12 δ", "spin": 0, "S²": 0.0, "highest_filled_level_eV": -4.66, "dipole_D": -0.15, "spin_in_other_methods": {"Hartree–Fock": 2}, "next_configuration_eV": 0.07, "starts_tried": 16}, {"distance_Å": 0.7, "screening": 0.0228, "electrons": "30 σ, 32 π, 12 δ", "spin": 0, "S²": 0.0, "highest_filled_level_eV": -4.72, "dipole_D": -0.11, "spin_in_other_methods": {"Hartree–Fock": 2}, "next_configuration_eV": 0.29, "starts_tried": 14}, {"distance_Å": 0.8, "screening": 0.0155, "electrons": "30 σ, 32 π, 12 δ", "spin": 0, "S²": 0.0, "highest_filled_level_eV": -4.86, "dipole_D": -0.12, "spin_in_other_methods": {"Hartree–Fock": 2}, "next_configuration_eV": 0.35, "starts_tried": 14}, {"distance_Å": 0.9, "screening": 0.011, "electrons": "30 σ, 32 π, 12 δ", "spin": 0, "S²": 0.0, "highest_filled_level_eV": -4.8, "dipole_D": 0.27, "spin_in_other_methods": {"Hartree–Fock": 2}, "next_configuration_eV": 0.2, "starts_tried": 15}, {"distance_Å": 1.0, "screening": 0.00791, "electrons": "31 σ, 31 π, 12 δ", "spin": 4, "S²": 6.01, "highest_filled_level_eV": -4.95, "dipole_D": 0.4, "spin_in_other_methods": {"LDA": 0}, "next_configuration_eV": 0.08, "starts_tried": 23}, {"distance_Å": 1.1, "screening": 0.00569, "electrons": "31 σ, 31 π, 12 δ", "spin": 4, "S²": 6.01, "highest_filled_level_eV": -4.77, "dipole_D": 0.09, "next_configuration_eV": 0.05, "starts_tried": 20}, {"distance_Å": 1.2, "screening": 0.00411, "electrons": "31 σ, 31 π, 12 δ", "spin": 4, "S²": 6.01, "highest_filled_level_eV": -4.23, "dipole_D": -0.54, "spin_in_other_methods": {"LDA": 2, "MP2": 0}, "next_configuration_eV": 0.09, "starts_tried": 21}, {"distance_Å": 1.3, "screening": 0.00296, "electrons": "31 σ, 31 π, 12 δ", "spin": 2, "S²": 2.27, "highest_filled_level_eV": -3.79, "dipole_D": -1.03, "spin_in_other_methods": {"Hartree–Fock": 6, "MP2": 0}, "next_configuration_eV": 0.24, "starts_tried": 24}, {"distance_Å": 1.4, "screening": 0.00212, "electrons": "31 σ, 32 π, 11 δ", "spin": 2, "S²": 2.29, "highest_filled_level_eV": -3.57, "dipole_D": -2.07, "spin_in_other_methods": {"PBE0": 4, "Hartree–Fock": 6}, "next_configuration_eV": 0.16, "starts_tried": 24}, {"distance_Å": 1.5, "screening": 0.0015, "electrons": "32 σ, 31 π, 11 δ", "spin": 4, "S²": 6.11, "highest_filled_level_eV": -3.85, "dipole_D": 0.18, "spin_in_other_methods": {"LDA": 2, "ωB97M-V": 2, "Hartree–Fock": 6, "MP2": 2}, "next_configuration_eV": 0.05, "starts_tried": 31}, {"distance_Å": 1.6, "screening": 0.00104, "electrons": "32 σ, 31 π, 11 δ", "spin": 4, "S²": 6.08, "highest_filled_level_eV": -3.92, "dipole_D": 0.15, "spin_in_other_methods": {"LDA": 2, "Hartree–Fock": 6}, "next_configuration_eV": 0.13, "starts_tried": 25}, {"distance_Å": 1.8, "screening": 0.000465, "electrons": "32 σ, 32 π, 10 δ", "spin": 4, "S²": 6.11, "highest_filled_level_eV": -4.06, "dipole_D": -0.38, "spin_in_other_methods": {"Hartree–Fock": 6}, "next_configuration_eV": 0.13, "starts_tried": 21}, {"distance_Å": 2.0, "screening": 0.000169, "electrons": "32 σ, 32 π, 10 δ", "spin": 4, "S²": 6.13, "highest_filled_level_eV": -4.17, "dipole_D": -0.34, "spin_in_other_methods": {"Hartree–Fock": 6}, "next_configuration_eV": 0.14, "starts_tried": 21}, {"distance_Å": 2.2, "screening": 2.84e-05, "electrons": "32 σ, 32 π, 10 δ", "spin": 4, "S²": 6.14, "highest_filled_level_eV": -3.88, "dipole_D": -0.26, "spin_in_other_methods": {"Hartree–Fock": 6}, "next_configuration_eV": 0.08, "starts_tried": 21}, {"distance_Å": 2.4, "screening": -2.67e-05, "electrons": "32 σ, 32 π, 10 δ", "spin": 4, "S²": 6.14, "highest_filled_level_eV": -3.61, "dipole_D": -0.16, "next_configuration_eV": 0.01, "starts_tried": 20}, {"distance_Å": 2.6, "screening": -4.7e-05, "electrons": "32 σ, 31 π, 11 δ", "spin": 4, "S²": 6.07, "highest_filled_level_eV": -3.46, "dipole_D": 0.5, "next_configuration_eV": 0.07, "starts_tried": 30}]}, "convergence_with_the_basis": [{"distance_Å": 0.45, "r²SCAN_eV": {"double_zeta": 2733.1, "triple_zeta": 2693.4, "quadruple_zeta": 2686.2}, "triple_over_quadruple_in_%": 0.3}, {"distance_Å": 0.8, "r²SCAN_eV": {"double_zeta": 357.0, "triple_zeta": 348.9, "quadruple_zeta": 347.3}, "triple_over_quadruple_in_%": 0.5}, {"distance_Å": 1.4, "r²SCAN_eV": {"double_zeta": 27.59, "triple_zeta": 27.25, "quadruple_zeta": 27.2}, "triple_over_quadruple_in_%": 0.2}, {"distance_Å": 1.8, "r²SCAN_eV": {"double_zeta": 4.693, "triple_zeta": 4.646, "quadruple_zeta": 4.643}, "triple_over_quadruple_in_%": 0.0}], "against_VASP": {"about": "How close VASP's PAW files can come. These are other runs than those above: r²SCAN without spin and with Fermi smearing of 0.3 eV, for the pair and its atoms, so that both codes treat spin and occupations alike. The values are free energies. VASP had its PBE-made files, a cubic box of 11 Å and the stated cutoff. Its error is against PySCF with all electrons, and includes those of its frozen cores, its overlapping spheres, its cutoff and its box, and that of PySCF's basis. The box's reached 3.5% in tests with Cs, at 3 eV. VASP's error is given as a percentage only where the all-electron repulsion is over 3 eV. A null is a run that didn't converge or finish, as VASP's may not where its spheres overlap far.", "values": [{"distance_Å": 1.0, "all_electrons_eV": 139.4, "VASP_eV": {"Fe and Cd at 400 eV": 102.2, "Fe_pv and Cd at 400 eV": 145.9, "Fe_sv_GW and Cd_sv_GW at 900 eV": 164.9}, "error_in_%": {"Fe and Cd at 400 eV": -26.7, "Fe_pv and Cd at 400 eV": 4.7, "Fe_sv_GW and Cd_sv_GW at 900 eV": 18.3}}, {"distance_Å": 1.1, "all_electrons_eV": 90.59, "VASP_eV": {"Fe and Cd at 400 eV": 65.38, "Fe_pv and Cd at 400 eV": 90.5, "Fe_sv_GW and Cd_sv_GW at 900 eV": 99.75}, "error_in_%": {"Fe and Cd at 400 eV": -27.8, "Fe_pv and Cd at 400 eV": -0.1, "Fe_sv_GW and Cd_sv_GW at 900 eV": 10.1}}, {"distance_Å": 1.2, "all_electrons_eV": 58.72, "VASP_eV": {"Fe and Cd at 400 eV": 43.19, "Fe_pv and Cd at 400 eV": 57.35, "Fe_sv_GW and Cd_sv_GW at 900 eV": 62.02}, "error_in_%": {"Fe and Cd at 400 eV": -26.5, "Fe_pv and Cd at 400 eV": -2.3, "Fe_sv_GW and Cd_sv_GW at 900 eV": 5.6}}, {"distance_Å": 1.3, "all_electrons_eV": 38.02, "VASP_eV": {"Fe and Cd at 400 eV": 29.51, "Fe_pv and Cd at 400 eV": 37.32, "Fe_sv_GW and Cd_sv_GW at 900 eV": 39.17}, "error_in_%": {"Fe and Cd at 400 eV": -22.4, "Fe_pv and Cd at 400 eV": -1.8, "Fe_sv_GW and Cd_sv_GW at 900 eV": 3.0}}, {"distance_Å": 1.4, "all_electrons_eV": 24.56, "VASP_eV": {"Fe and Cd at 400 eV": 20.52, "Fe_pv and Cd at 400 eV": 24.73, "Fe_sv_GW and Cd_sv_GW at 900 eV": 24.9}, "error_in_%": {"Fe and Cd at 400 eV": -16.4, "Fe_pv and Cd at 400 eV": 0.7, "Fe_sv_GW and Cd_sv_GW at 900 eV": 1.4}}, {"distance_Å": 1.5, "all_electrons_eV": 15.73, "VASP_eV": {"Fe and Cd at 400 eV": 14.17, "Fe_pv and Cd at 400 eV": 16.36, "Fe_sv_GW and Cd_sv_GW at 900 eV": 15.83}, "error_in_%": {"Fe and Cd at 400 eV": -10.0, "Fe_pv and Cd at 400 eV": 4.0, "Fe_sv_GW and Cd_sv_GW at 900 eV": 0.6}}, {"distance_Å": 1.6, "all_electrons_eV": 9.896, "VASP_eV": {"Fe and Cd at 400 eV": 9.486, "Fe_pv and Cd at 400 eV": 10.57, "Fe_sv_GW and Cd_sv_GW at 900 eV": 9.94}, "error_in_%": {"Fe and Cd at 400 eV": -4.1, "Fe_pv and Cd at 400 eV": 6.9, "Fe_sv_GW and Cd_sv_GW at 900 eV": 0.4}}, {"distance_Å": 1.8, "all_electrons_eV": 3.471, "VASP_eV": {"Fe and Cd at 400 eV": 3.636, "Fe_pv and Cd at 400 eV": 3.842, "Fe_sv_GW and Cd_sv_GW at 900 eV": 3.485}, "error_in_%": {"Fe and Cd at 400 eV": 4.8, "Fe_pv and Cd at 400 eV": 10.7, "Fe_sv_GW and Cd_sv_GW at 900 eV": 0.4}}, {"distance_Å": 2.0, "all_electrons_eV": 0.705, "VASP_eV": {"Fe and Cd at 400 eV": 0.824, "Fe_pv and Cd at 400 eV": 0.852, "Fe_sv_GW and Cd_sv_GW at 900 eV": 0.713}}, {"distance_Å": 2.2, "all_electrons_eV": -0.41, "VASP_eV": {"Fe and Cd at 400 eV": -0.354, "Fe_pv and Cd at 400 eV": -0.348, "Fe_sv_GW and Cd_sv_GW at 900 eV": -0.401}}]}, "notes_on_the_results": {"doubts": ["CCSD(T) isn't given at 2.6 Å, where it probably missed its lowest state.", "At 0.5, 1.3, 2.6 Å a coupled-cluster amplitude is over 0.25, so one determinant describes the pair poorly, and MP2 and CCSD(T) are less sure there.", "At 1.5 Å MP2 is over 1.5 eV and over 10% from CCSD(T), so its second order isn't enough there."]}, "run_times": ["a free atom's levels in PySCF, in r²SCAN and then Hartree–Fock, to choose its frozen core, 2 runs (1 atoms): 3 to 9 s each on 16 vCPUs (AMD EPYC).", "all-electron runs of a free atom in PySCF: a search of its configurations in r²SCAN, and then LDA, PBE0, ωB97M-V, Hartree–Fock, MP2 and CCSD(T), 2 runs (1 atoms): 22 to 110 s each on 16 vCPUs (AMD EPYC, Intel Xeon).", "all-electron runs of the pair at each distance in PySCF: a search of its configurations in r²SCAN, and then LDA, PBE0, ωB97M-V, Hartree–Fock, MP2 and CCSD(T) (2 atoms): 8,026 s on 32 vCPUs (Intel Xeon).", "a search of the pair's configurations, in all-electron Hartree–Fock in PySCF (2 atoms): 5,828 s on 16 vCPUs (Intel Xeon).", "all-electron runs of a free atom in PySCF, from each high-spin filling of its s and d orbitals: r²SCAN, LDA, PBE0, ωB97M-V, Hartree–Fock, MP2 and CCSD(T) (1 atoms): 98 s on 16 vCPUs (AMD EPYC).", "all-electron r²SCAN single points without spin in PySCF, of the pair and its atoms (2 atoms): 304 s on 16 vCPUs (Intel Xeon)."]}